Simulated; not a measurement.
{"series": "Fluorite oxides with 4 In on cation sites and 4 Ta on cation sites, in a cell of 32 formula units, stress-free", "what_changes": "the host", "about": "These values are gathered from the members' own records, and the series may have further members that aren't given here. A pair of members is compared in the methods that have both. The methods disagree on it if two put it in opposite orders, each by more than any stated margin, and it's otherwise too close to tell if one is within that margin. Signs are counted likewise. A percentage is null where the mean size is within the margin. Agreement between methods doesn't show that they're right.", "quantities": [{"quantity": "the monoclinic (P2₁/c) phase's energy over the polar phase's, in meV per formula unit", "methods_and_checks": ["DFT, from structures that the learned potential PET-MAD proposed. Each semilocal functional has its own relaxations, and any other method is a single point on those of r²SCAN+rVV10. The nearest checks against measurements follow, for r²SCAN+rVV10. The tetragonal phase's energy over the monoclinic's at 0 K, against the heats of that change in hot HfO2 and ZrO2: 28% too high on 2 values (mark 30%); the change is 98% off. This missed our marks. Whether the dopants with which one lab found a high remanent polarisation (Y, La, Sr, Ba, Nd, Sm and Er) favour polar over monoclinic HfO2, at 6.25%, more than those with a low one (Al, Ga, In, Mg, Co and Ni): 42 of 42 pairs go the right way. This met our marks. The order within either group wasn't tested. Which way HfO2's phases move with more Y, Sr, Ba, Mg or Ce, against experiment: 5 of 6 go the right way. This met our marks. The wrong one is Mg's."], "members": [{"member": "Hf0.5Zr0.5O2", "r²SCAN+rVV10": -27.7, "r²SCAN": -43.5, "PBEsol": -44.4, "LDA": -33.0, "HSE06": -53.3}, {"member": "HfO2", "r²SCAN+rVV10": -31.1, "r²SCAN": -47.6, "PBEsol": -47.1, "LDA": -36.4, "HSE06": -55.9}, {"member": "ZrO2", "r²SCAN+rVV10": -23.6, "r²SCAN": -38.8, "PBEsol": -40.9, "LDA": -28.9, "HSE06": -49.6}], "agreement": {"margin": 2.0, "all methods": {"on_each_member's_sign": {"agree": 3, "disagree": 0}, "on_each_pair's_order": {"agree": 3, "disagree": 0}}, "r²SCAN against r²SCAN+rVV10": {"on_each_member's_sign": {"agree": 3, "disagree": 0}, "on_each_pair's_order": {"agree": 3, "disagree": 0}, "mean_difference": -15.8, "mean_absolute_difference_as_percent_of_the_mean_size": 57.6, "mean_absolute_difference_in_changes_between_members_as_percent_of_their_mean_size": 17.3}, "PBEsol against r²SCAN+rVV10": {"on_each_member's_sign": {"agree": 3, "disagree": 0}, "on_each_pair's_order": {"agree": 3, "disagree": 0}, "mean_difference": -16.7, "mean_absolute_difference_as_percent_of_the_mean_size": 60.7, "mean_absolute_difference_in_changes_between_members_as_percent_of_their_mean_size": 17.3}, "LDA against r²SCAN+rVV10": {"on_each_member's_sign": {"agree": 3, "disagree": 0}, "on_each_pair's_order": {"agree": 3, "disagree": 0}, "mean_difference": -5.3, "mean_absolute_difference_as_percent_of_the_mean_size": 19.3, "mean_absolute_difference_in_changes_between_members_as_percent_of_their_mean_size": 0.0}, "HSE06 against r²SCAN+rVV10": {"on_each_member's_sign": {"agree": 3, "disagree": 0}, "on_each_pair's_order": {"agree": 3, "disagree": 0}, "mean_difference": -25.5, "mean_absolute_difference_as_percent_of_the_mean_size": 92.7, "mean_absolute_difference_in_changes_between_members_as_percent_of_their_mean_size": 16.0}}}, {"quantity": "the tetragonal (P4₂/nmc) phase's energy over the polar phase's, in meV per formula unit", "methods_and_checks": ["DFT, from structures that the learned potential PET-MAD proposed. Each semilocal functional has its own relaxations, and any other method is a single point on those of r²SCAN+rVV10. The nearest checks against measurements follow, for r²SCAN+rVV10. The tetragonal phase's energy over the monoclinic's at 0 K, against the heats of that change in hot HfO2 and ZrO2: 28% too high on 2 values (mark 30%); the change is 98% off. This missed our marks. Whether the dopants with which one lab found a high remanent polarisation (Y, La, Sr, Ba, Nd, Sm and Er) favour polar over monoclinic HfO2, at 6.25%, more than those with a low one (Al, Ga, In, Mg, Co and Ni): 42 of 42 pairs go the right way. This met our marks. The order within either group wasn't tested. Which way HfO2's phases move with more Y, Sr, Ba, Mg or Ce, against experiment: 5 of 6 go the right way. This met our marks. The wrong one is Mg's."], "members": [{"member": "Hf0.5Zr0.5O2", "r²SCAN+rVV10": 43.0, "r²SCAN": 35.5, "PBEsol": 38.9, "LDA": 37.9, "HSE06": 37.8}, {"member": "HfO2", "note": "Its own record lists a doubt. The cell that is listed as tetragonal is so only on average. It has distorted with the cell's own period, and only 54% of the Hf and Zr that could have eight bonds keep them. An undistorted tetragonal phase would lie higher.", "r²SCAN+rVV10": 60.9, "r²SCAN": 54.4, "PBEsol": 53.5, "LDA": 57.2, "HSE06": 49.6}, {"member": "ZrO2", "note": "Its own record lists a doubt. Of the Hf and Zr that could have eight bonds in the tetragonal cell, fewer keep them in r²SCAN (67%) than in r²SCAN+rVV10 (100%). So that cell has distorted there, and part of the difference between the functionals is one of structure.", "r²SCAN+rVV10": 27.9, "PBEsol": 27.0, "LDA": 23.5, "HSE06": 26.0}]}, {"quantity": "the polar phase's gap, in eV", "methods_and_checks": ["DFT, from structures that the learned potential PET-MAD proposed. Each semilocal functional has its own relaxations, and any other method is a single point on those of r²SCAN+rVV10. The gap counts a defect's level. The nearest checks against measurements follow. The HSE06 gap, against a film of Hf0.5Zr0.5O2: 6% too high on 1 value (mark 10%). This met our marks."], "members": [{"member": "Hf0.5Zr0.5O2", "r²SCAN+rVV10": 4.1, "r²SCAN": 4.11, "PBEsol": 3.58, "LDA": 3.58, "HSE06": 5.23}, {"member": "HfO2", "r²SCAN+rVV10": 4.14, "r²SCAN": 4.15, "PBEsol": 3.63, "LDA": 3.63, "HSE06": 5.28}, {"member": "ZrO2", "r²SCAN+rVV10": 4.08, "r²SCAN": 4.09, "PBEsol": 3.56, "LDA": 3.56, "HSE06": 5.2}], "agreement": {"margin": 0.03, "all methods": {"on_each_member's_sign": {"agree": 3, "disagree": 0}, "on_each_pair's_order": {"agree": 2, "disagree": 0, "too_close_to_tell": 1}}, "r²SCAN against r²SCAN+rVV10": {"on_each_member's_sign": {"agree": 3, "disagree": 0}, "on_each_pair's_order": {"agree": 2, "disagree": 0, "too_close_to_tell": 1}, "mean_difference": 0.01, "mean_absolute_difference_as_percent_of_the_mean_size": 0.2, "mean_absolute_difference_in_changes_between_members_as_percent_of_their_mean_size": 0.0}, "PBEsol against r²SCAN+rVV10": {"on_each_member's_sign": {"agree": 3, "disagree": 0}, "on_each_pair's_order": {"agree": 2, "disagree": 0, "too_close_to_tell": 1}, "mean_difference": -0.517, "mean_absolute_difference_as_percent_of_the_mean_size": 12.6, "mean_absolute_difference_in_changes_between_members_as_percent_of_their_mean_size": 16.7}, "LDA against r²SCAN+rVV10": {"on_each_member's_sign": {"agree": 3, "disagree": 0}, "on_each_pair's_order": {"agree": 2, "disagree": 0, "too_close_to_tell": 1}, "mean_difference": -0.517, "mean_absolute_difference_as_percent_of_the_mean_size": 12.6, "mean_absolute_difference_in_changes_between_members_as_percent_of_their_mean_size": 16.7}, "HSE06 against r²SCAN+rVV10": {"on_each_member's_sign": {"agree": 3, "disagree": 0}, "on_each_pair's_order": {"agree": 2, "disagree": 0, "too_close_to_tell": 1}, "mean_difference": 1.13, "mean_absolute_difference_as_percent_of_the_mean_size": 27.5, "mean_absolute_difference_in_changes_between_members_as_percent_of_their_mean_size": 33.3}}}, {"quantity": "the barrier to uniform reversal by the tetragonal structure, in meV per formula unit", "methods_and_checks": ["DFT, from structures that the learned potential PET-MAD proposed. Each semilocal functional has its own relaxations, and any other method is a single point on those of r²SCAN+rVV10. A barrier is its top over the starting state, so it leaves out the larger climb from any lower structure on the way. Barriers have no measured values. The nearest checks against measurements follow, for r²SCAN+rVV10. The steepest slope of a uniform reversal's energy against its polarisation, on the route where it's least, against the coercive fields along c of (111) HfO2 films with Ce, Y or Zr: 7.7 times as large on 5 values (mark 50%). This missed our marks. Films switch by nuclei and moving walls."], "members": [{"member": "Hf0.5Zr0.5O2", "r²SCAN+rVV10": 60.5, "r²SCAN": 55.8, "PBEsol": 56.7, "LDA": 58.4, "HSE06": 55.8}, {"member": "HfO2", "r²SCAN+rVV10": 77.0, "r²SCAN": 72.4, "PBEsol": 70.7, "LDA": 72.9, "HSE06": 70.1}, {"member": "ZrO2", "r²SCAN": 42.1, "PBEsol": 43.9, "LDA": 44.4, "HSE06": 43.1}]}, {"quantity": "the barrier to uniform reversal across the cation planes, in meV per formula unit", "methods_and_checks": ["DFT, from structures that the learned potential PET-MAD proposed. Each semilocal functional has its own relaxations, and any other method is a single point on those of r²SCAN+rVV10. A barrier is its top over the starting state, so it leaves out the larger climb from any lower structure on the way. Barriers have no measured values. The nearest checks against measurements follow, for r²SCAN+rVV10. The steepest slope of a uniform reversal's energy against its polarisation, on the route where it's least, against the coercive fields along c of (111) HfO2 films with Ce, Y or Zr: 7.7 times as large on 5 values (mark 50%). This missed our marks. Films switch by nuclei and moving walls."], "members": [{"member": "Hf0.5Zr0.5O2", "r²SCAN+rVV10": 139.8, "r²SCAN": 151.7, "PBEsol": 140.8, "LDA": 137.8, "HSE06": 168.3}, {"member": "HfO2", "r²SCAN+rVV10": 155.5, "r²SCAN": 167.2, "PBEsol": 155.0, "LDA": 152.7, "HSE06": 182.0}, {"member": "ZrO2", "r²SCAN+rVV10": 126.7, "r²SCAN": 138.6, "PBEsol": 129.3, "LDA": 125.9, "HSE06": 157.2}], "agreement": {"margin": 2.0, "all methods": {"on_each_member's_sign": {"agree": 3, "disagree": 0}, "on_each_pair's_order": {"agree": 3, "disagree": 0}}, "r²SCAN against r²SCAN+rVV10": {"on_each_member's_sign": {"agree": 3, "disagree": 0}, "on_each_pair's_order": {"agree": 3, "disagree": 0}, "mean_difference": 11.8, "mean_absolute_difference_as_percent_of_the_mean_size": 8.4, "mean_absolute_difference_in_changes_between_members_as_percent_of_their_mean_size": 0.7}, "PBEsol against r²SCAN+rVV10": {"on_each_member's_sign": {"agree": 3, "disagree": 0}, "on_each_pair's_order": {"agree": 3, "disagree": 0}, "mean_difference": 1.03, "mean_absolute_difference_as_percent_of_the_mean_size": 1.0, "mean_absolute_difference_in_changes_between_members_as_percent_of_their_mean_size": 10.8}, "LDA against r²SCAN+rVV10": {"on_each_member's_sign": {"agree": 3, "disagree": 0}, "on_each_pair's_order": {"agree": 3, "disagree": 0}, "mean_difference": -1.87, "mean_absolute_difference_as_percent_of_the_mean_size": 1.3, "mean_absolute_difference_in_changes_between_members_as_percent_of_their_mean_size": 6.9}, "HSE06 against r²SCAN+rVV10": {"on_each_member's_sign": {"agree": 3, "disagree": 0}, "on_each_pair's_order": {"agree": 3, "disagree": 0}, "mean_difference": 28.5, "mean_absolute_difference_as_percent_of_the_mean_size": 20.3, "mean_absolute_difference_in_changes_between_members_as_percent_of_their_mean_size": 13.9}}}, {"quantity": "the barrier on the lowest free path found, in meV per formula unit", "methods_and_checks": ["DFT, from structures that the learned potential PET-MAD proposed. Each semilocal functional has its own relaxations, and any other method is a single point on those of r²SCAN+rVV10. A barrier is its top over the starting state, so it leaves out the larger climb from any lower structure on the way. On a free path the rows of atoms needn't reverse in step, so its barrier depends on the cell's size. The main method is r²SCAN+rVV10. The other methods have only the saddle that is highest in the main one. Barriers have no measured values. The nearest checks against measurements follow, for r²SCAN+rVV10. The steepest slope of a uniform reversal's energy against its polarisation, on the route where it's least, against the coercive fields along c of (111) HfO2 films with Ce, Y or Zr: 7.7 times as large on 5 values (mark 50%). This missed our marks. Films switch by nuclei and moving walls."], "members": [{"member": "Hf0.5Zr0.5O2", "note": "Its own record lists a doubt. In LDA no saddle was found near the free path's top, so it has no value there.", "r²SCAN+rVV10": 48.4, "PBEsol": 44.7}, {"member": "HfO2", "note": "Its own record lists a doubt. In LDA no saddle was found near the free path's top, so it has no value there. On the free path HSE06 has only a point at the r²SCAN+rVV10 top, and is much lower there. Its own top may lie elsewhere on that path and be higher. The free path's top lies at 0.85 eV a cell in PET-MAD and 1.61 in r²SCAN+rVV10, where an atom has moved 0.17 Å from the path. So the search is a poor guide here, and it wasn't tested that this saddle still joins the two states.", "r²SCAN+rVV10": 50.3, "r²SCAN": 27.5, "PBEsol": 47.5, "HSE06": 10.9}, {"member": "ZrO2", "r²SCAN+rVV10": 36.2, "r²SCAN": 27.3, "PBEsol": 36.2, "LDA": 34.5, "HSE06": 28.9}]}, {"quantity": "the polarisation that reverses by the tetragonal structure, in μC/cm²", "methods_and_checks": ["DFT, from structures that the learned potential PET-MAD proposed. Each semilocal functional has its own relaxations, and any other method is a single point on those of r²SCAN+rVV10. The nearest checks against measurements follow, for r²SCAN+rVV10. The polarisation by the tetragonal route, against spontaneous ones inferred from Y-doped HfO2 films: 12% off on 3 values (mark 20%). This met our marks. That polarisation, against √3 times the remanent one of (111) HfO2 films with Ce, Y or Zr: 2.1 times as large on 5 values (mark 20%); the changes are 46% off; 2 of 2 go the right way. This missed our marks. A remanent value counts only the part of a film that is polar and switches."], "members": [{"member": "Hf0.5Zr0.5O2", "r²SCAN+rVV10": 53.0, "r²SCAN": 50.2, "PBEsol": 53.1, "LDA": 55.9}, {"member": "HfO2", "r²SCAN+rVV10": 53.3, "r²SCAN": 50.6, "PBEsol": 53.3, "LDA": 56.1}, {"member": "ZrO2", "r²SCAN+rVV10": 52.7, "r²SCAN": 49.7, "PBEsol": 53.0, "LDA": 55.7}], "agreement": {"margin": 0.3, "all methods": {"on_each_member's_sign": {"agree": 3, "disagree": 0}, "on_each_pair's_order": {"agree": 0, "disagree": 0, "too_close_to_tell": 3}}, "r²SCAN against r²SCAN+rVV10": {"on_each_member's_sign": {"agree": 3, "disagree": 0}, "on_each_pair's_order": {"agree": 1, "disagree": 0, "too_close_to_tell": 2}, "mean_difference": -2.83, "mean_absolute_difference_as_percent_of_the_mean_size": 5.3, "mean_absolute_difference_in_changes_between_members_as_percent_of_their_mean_size": 50.0}, "PBEsol against r²SCAN+rVV10": {"on_each_member's_sign": {"agree": 3, "disagree": 0}, "on_each_pair's_order": {"agree": 0, "disagree": 0, "too_close_to_tell": 3}, "mean_difference": 0.133, "mean_absolute_difference_as_percent_of_the_mean_size": 0.3, "mean_absolute_difference_in_changes_between_members_as_percent_of_their_mean_size": 50.0}, "LDA against r²SCAN+rVV10": {"on_each_member's_sign": {"agree": 3, "disagree": 0}, "on_each_pair's_order": {"agree": 1, "disagree": 0, "too_close_to_tell": 2}, "mean_difference": 2.9, "mean_absolute_difference_as_percent_of_the_mean_size": 5.5, "mean_absolute_difference_in_changes_between_members_as_percent_of_their_mean_size": 33.3}}}, {"quantity": "the polarisation that reverses across the cation planes, in μC/cm²", "methods_and_checks": ["DFT, from structures that the learned potential PET-MAD proposed. Each semilocal functional has its own relaxations, and any other method is a single point on those of r²SCAN+rVV10. The nearest checks against measurements follow, for r²SCAN+rVV10. The polarisation by the tetragonal route, against spontaneous ones inferred from Y-doped HfO2 films: 12% off on 3 values (mark 20%). This met our marks. That polarisation, against √3 times the remanent one of (111) HfO2 films with Ce, Y or Zr: 2.1 times as large on 5 values (mark 20%); the changes are 46% off; 2 of 2 go the right way. This missed our marks. A remanent value counts only the part of a film that is polar and switches."], "members": [{"member": "Hf0.5Zr0.5O2", "r²SCAN+rVV10": 68.0, "r²SCAN": 70.1, "PBEsol": 68.0, "LDA": 67.5}, {"member": "HfO2", "r²SCAN+rVV10": 68.6, "r²SCAN": 70.6, "PBEsol": 68.6, "LDA": 68.1}, {"member": "ZrO2", "r²SCAN+rVV10": 67.6, "r²SCAN": 69.8, "PBEsol": 67.6, "LDA": 67.0}], "agreement": {"margin": 0.3, "all methods": {"on_each_member's_sign": {"agree": 3, "disagree": 0}, "on_each_pair's_order": {"agree": 2, "disagree": 0, "too_close_to_tell": 1}}, "r²SCAN against r²SCAN+rVV10": {"on_each_member's_sign": {"agree": 3, "disagree": 0}, "on_each_pair's_order": {"agree": 2, "disagree": 0, "too_close_to_tell": 1}, "mean_difference": 2.1, "mean_absolute_difference_as_percent_of_the_mean_size": 3.1, "mean_absolute_difference_in_changes_between_members_as_percent_of_their_mean_size": 20.0}, "PBEsol against r²SCAN+rVV10": {"on_each_member's_sign": {"agree": 3, "disagree": 0}, "on_each_pair's_order": {"agree": 3, "disagree": 0}, "mean_difference": 0.0, "mean_absolute_difference_as_percent_of_the_mean_size": 0.0, "mean_absolute_difference_in_changes_between_members_as_percent_of_their_mean_size": 0.0}, "LDA against r²SCAN+rVV10": {"on_each_member's_sign": {"agree": 3, "disagree": 0}, "on_each_pair's_order": {"agree": 3, "disagree": 0}, "mean_difference": -0.533, "mean_absolute_difference_as_percent_of_the_mean_size": 0.8, "mean_absolute_difference_in_changes_between_members_as_percent_of_their_mean_size": 10.0}}}]}